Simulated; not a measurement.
{"formula": "Cr0.5V0.5B", "space_group": "Cmcm", "property": "random alloy", "of": {"alloy": "Cr1-xVxB", "x": 0.5}, "method": {"name": "r²SCAN on a special quasirandom cell of 64 atoms, at 0 K and without the entropy of mixing", "program": "The DFT code, and icet 4.0 for the arrangement", "known_error": "We have no test on such alloys, and in our tests on eight alloys of two metals, the mixing energy missed the measured or fitted one by 17 meV per atom on average, and by 48 in Cu–Au."}, "notes": ["The cell's spins were started in the antiferromagnetic order that was found for CrB. No other start was tried, so a lower state may exist, and a real alloy's spins may be disordered. The mixing energy is taken from each end member's own lowest state, which for VB has no moments.", "In our tests on metals, r²SCAN made strong magnets' moments 14% too large on average, and gave moments to many that have no magnetic order, which can also shift a mixing energy.", "The distances are means over each shared site's 7 nearest atoms.", "The formation energy is relative to bcc V, antiferromagnetic bcc Cr and α-rhombohedral B.", "r²SCAN puts the magnetic metals Cr, Fe and Co too low in energy beside many of their compounds, so one that has been made can seem unstable, most of all where that element is among its competing phases. In our tests, the formation energies of CoSb, Co₂P, Zr₂Co, HfCo₂, FeGe, FeSi and Cr₃Si lay about 0.1 to 0.2 eV per atom above measured ones, but those of Pt's alloys with Cr or Fe (CrPt₃, FePt, FePt₃ and Fe₃Pt) lay about as far below."], "structure": {"cell": {"a": 2.972, "b": 7.893, "c": 2.928}, "sites": [[{"Cr": 0.5, "V": 0.5}, "4c", 0, 0.1466, 0.25], ["B", "4c", 0, 0.4362, 0.25]], "relaxed_in": "r²SCAN", "starting_structure": "one between the relaxed CrB and VB, both begun in the structure of CrB, which is a measured one from the Crystallography Open Database"}, "values": {"mixing_energy_meV_per_atom": 2.1, "interaction_parameter_eV_per_shared_site": 0.017, "formation_energy_eV_per_atom": -0.665, "net_spin_moment_μB_per_atom": null, "mean_sizes_of_spin_moments_in_atomic_spheres_μB": {"Cr": 0.23}, "density_g_per_cm3": 6.02, "volume_Å3_per_atom": 8.59, "volume_above_vegards_law_percent": -0.3, "mean_nearest_neighbour_distances_Å": {"Cr–B": 2.2, "V–B": 2.22}}, "ground_state": {"method": "r²SCAN", "program": "dft", "energy_above_hull_meV_per_atom": 5}, "notes_on_the_results": {"notes": ["The mixing energy takes the end members on the cell's own k-points, and would be 2.1 meV per atom with them on their usual meshes. In our tests on small cells of metals, the k-points left errors of up to 4 meV per atom in the mixing energy.", "Of its spins, 2 of the 5 on Cr ended reversed.", "The cell's net moment of 0.02 μB per atom doesn't count as a value, since it depends on how this one arrangement shares the atoms between the two directions of spin.", "The structure is the supercell's average, in CrB's symmetry, and the atoms lie up to 0.04 Å from its sites. A learned potential took the relaxation's first steps, and DFT finished it.", "Another structure of this formula, one from the Materials Project in space group Amm2, lies 4 meV per atom below the crystal, which counts as a tie, and has nearly the same volume."]}, "run_times": {"this_property": ["r²SCAN single point, 16 runs: from 6 s (4 atoms, 270 k-points, spin-polarised) to 18 s (8 atoms, 640 k-points, spin-polarised, light settings) on 4 vCPUs (AMD EPYC), summing to 2.9 min.", "r²SCAN single point, 8 runs (8 atoms, spin-polarised): from 5 s (720 k-points, light settings) to 24 s (3,456 k-points) on 16 vCPUs, summing to 79 s.", "r²SCAN relaxation, 2 runs (4 atoms, 1,200 k-points): 9 s (6 steps) and 20 s (9 steps) on 4 vCPUs (AMD EPYC).", "r²SCAN relaxation, 6 runs: from 9 s (4 atoms, 6,912 k-points, 7 steps) to 35 s (8 atoms, 486 k-points, spin-polarised, 9 steps) on 16 vCPUs, summing to 2.0 min.", "r²SCAN single point with band energies (8 atoms, 3,456 k-points, bands at 873 k-points, spin-polarised): 27 s on 16 vCPUs (AMD EPYC).", "The learned potential PET-OMat, first guess at the structure, which DFT may not use (4 atoms): 13 s on 4 vCPUs (AMD EPYC).", "r²SCAN single point, 11 runs: from 8 s (4 atoms, 240 k-points, spin-polarised) to 40 s (4 atoms, 2,880 k-points) on 4 vCPUs (Intel Xeon), summing to 2.5 min.", "r²SCAN single point, 4 runs (spin-polarised): from 5 s (8 atoms, 640 k-points, light settings) to 7.4 min (64 atoms, 180 k-points) on 16 vCPUs, summing to 8.4 min.", "r²SCAN relaxation (4 atoms, 1,056 k-points, 6 steps): 15 s on 4 vCPUs (Intel Xeon).", "r²SCAN relaxation, 2 runs: 16 s (4 atoms, 5,760 k-points, 5 steps) and 14 min (64 atoms, 100 k-points, spin-polarised, 4 steps) on 16 vCPUs (Intel Xeon).", "r²SCAN single point with band energies (4 atoms, 1,200 k-points, bands at 876 k-points): 14 s on 4 vCPUs (Intel Xeon).", "The learned potential PET-OMat, relaxations of the shaken end members, with the choice of their supercell (64 atoms): 28 s on 4 vCPUs (AMD EPYC).", "icet and the learned potential PET-OMat, search for a special quasirandom structure, and its relaxation to start DFT from (64 atoms): 38 s on 4 vCPUs (AMD EPYC).", "Together these used 7.7 vCPU-hours.", "Its runs, timed or not, include those on its pure end members."]}}